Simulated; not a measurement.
{"material": "amorphous Si₅₄P₂₉Ba₁₇ oxide", "nominal_atomic_percent": {"Ba": 5.71, "O": 66.39, "P": 9.75, "Si": 18.15}, "how_its_cells_were_made": "The learned potential PET-MAD-S 1.6 cooled 6 melts of about 102 atoms (starting temperature 3800 to 4400 K) at 83 to 96 K/ps, with its pressure corrected to DFT's, to 45% of their starting temperature, and then to 300 K in a few ps. VASP, in r²SCAN+rVV10 without spin, then relaxed each glass's atoms and volume at 0 K. Springs kept the hot anions from pairing. So fast a quench leaves more disorder than a real glass has, and the composition may really crystallise or unmix.", "cells": 6, "density": {"method": "The volume that VASP's r²SCAN+rVV10 gave after the learned potential's quench.", "known_error": "It was 4% from the measured density (root mean square) in 45 oxide glasses and dense films.", "g_per_cm3": 2.97}, "thermal_conductivity": {"method": "Calculated by the harmonic theory of Allen and Feldman, in r²SCAN+rVV10 without spin, by our plane-wave PAW DFT code. That relaxed each cell's atoms again at its volume, to 0.003 eV/Å, and found its force constants by perturbation theory, at 500 eV and Γ. They were interpolated to 4×4×4 wavevectors, with the long-ranged forces of the Born charges. A mode's diffusivity sums its couplings to the others by the heat flux, and we gave that sum's delta function a Gaussian's standard deviation of 1.4 to 1.5 meV, which is four spacings of the lower half of the modes. The modes have Bose–Einstein statistics, and the structure is frozen at every temperature. Anharmonicity, the long free paths of sound waves, any electrons' heat and a film's interfaces are left out.", "known_error": "It usually reads low, and it failed its check on films. For about 55 bulk oxide glasses at room temperature, it gave a median 0.8 of the measured value, and 0.65 to 1.1 for eight in ten. About a quarter of those were measured as diffusivities, which we multiplied by our own heat capacities. For 19 oxide and nitride films the median was 0.8 too, but that range was 0.5 to 1.6, and it predicted the changes between one laboratory's films no better than assuming none. In–Zn and In–Ga–Zn oxides read 0.45 to 0.75, and no oxide of Hf or Zr could be checked. Other temperatures are nearly unchecked, and the cold values can be much lower still, as Si₃N₄'s was at 100 K.", "numerical_tests": "In tests on three to fourteen oxide cells each, other k-points, a higher cutoff or HSE06 moved the value at 300 K by under 2%. Twice the atoms moved Al₂O₃'s by 2%, and SiO₂'s by −1 ± 8%. VASP's force constants, with our own sum, agreed within 3% in two cells.", "cautions": ["Some of these results are doubtful; see the notes after them."], "at_300_k_w_per_m_k": 0.569, "its_standard_error_over_the_cells": 0.009, "by_cell_at_300_k_w_per_m_k": {"1": 0.567, "2": 0.557, "3": 0.555, "4": 0.583, "5": 0.605, "6": 0.549}, "thermal_diffusivity_at_300_k_mm2_per_s": 0.329, "by_temperature_w_per_m_k": {"100 K": 0.313, "150 K": 0.409, "200 K": 0.478, "250 K": 0.529, "300 K": 0.569, "400 K": 0.627, "500 K": 0.665, "600 K": 0.69}, "notes_on_the_results": {"cautions": ["In cell 1, some interpolated modes away from Γ are imaginary, and are left out."]}}, "minimum_thermal_conductivity": {"method": "Cahill and Pohl's formula, for comparison, with the speeds of sound from Voigt's averages of VASP's r²SCAN+rVV10 elastic constants. For those a learned potential proposed how the ions follow a strain.", "known_error": "For about 75 oxides and nitrides, the value at 300 K was a median 1.0 times the measured one, and 0.7 to 1.6 for eight in ten. Such cells' Young's moduli average about a fifth under the measured ones, so the speeds are probably a tenth low.", "longitudinal_and_transverse_speeds_km_per_s": [4.59, 2.67], "at_300_k_w_per_m_k": 0.84, "at_high_temperature_w_per_m_k": 0.91}, "thermodynamics": {"method": "Our harmonic sums over the same r²SCAN+rVV10 modes of our DFT code, at constant volume.", "known_error": "They weren't checked against measurements. They leave out anharmonicity, expansion, the glass transition and the configurational entropy.", "heat_capacity_j_per_g_k": {"100 K": 0.242, "150 K": 0.352, "200 K": 0.443, "250 K": 0.519, "300 K": 0.583, "400 K": 0.68, "500 K": 0.747, "600 K": 0.793}, "vibrational_entropy_at_300_k_j_per_k_and_mole_of_atoms": 16.7, "zero_point_energy_mev_per_atom": 98.2}, "vibrations": {"method": "Our sums over the same harmonic r²SCAN+rVV10 modes and Allen–Feldman diffusivities of our DFT code, with the cells pooled. A participation ratio is 1 where all atoms share a mode's energy equally.", "known_error": "They weren't checked against measurements. In four cells of various glasses, VASP's wavenumbers agreed within about 5 cm⁻¹ (root mean square). So small a cell describes the lowest band poorly, and overstates a localised mode's participation ratio.", "columns": ["per cent of the modes", "their mean diffusivity in mm²/s", "per cent of the conductivity at 300 K", "their mean participation ratio at Γ", "per cent of the infrared intensity at Γ, by the Born charges of every cell"], "by_wavenumber_per_cm": {"0 to 100": [10.3, 0.567, 28.4, 0.23, 0.6], "100 to 200": [13.4, 0.399, 25.1, 0.41, 1.8], "200 to 300": [10.4, 0.32, 14.4, 0.41, 1.5], "300 to 400": [11.5, 0.272, 12.2, 0.41, 3.3], "400 to 500": [11.3, 0.236, 9.0, 0.42, 10.2], "500 to 600": [7.3, 0.161, 3.4, 0.32, 4.8], "600 to 700": [4.4, 0.218, 2.2, 0.31, 3.1], "700 to 800": [5.9, 0.201, 2.2, 0.26, 4.6], "800 to 900": [3.7, 0.106, 0.6, 0.17, 3.1], "900 to 1000": [3.5, 0.089, 0.3, 0.1, 16.2], "1000 to 1100": [7.7, 0.175, 1.1, 0.19, 28.7], "1100 to 1200": [6.5, 0.215, 0.9, 0.2, 13.1], "1200 to 1300": [3.4, 0.138, 0.2, 0.08, 7.7], "1300 to 1400": [0.8, 0.081, 0.0, 0.05, 1.5]}}, "dielectric_response": {"method": "Perturbation theory in r²SCAN+rVV10 by our DFT code, on a shifted 2×2×2 mesh, with the ions' part from the harmonic modes at Γ. One soft mode can dominate that part in a cell, so these are medians over every cell.", "known_error": "These weren't themselves checked against measurements. In 356 oxide cells both constants were a median 2% above those of a method in VASP, whose static constant erred by about 25% against measured oxides. That one was 1.6 to 1.8 times too high for five of nine films with much La or Zr, and only 0.4 to 0.6 of the four highest measured constants, those of Nb₂O₅, SrTa₂O₆, LaLuO₃ and a bismuth borate.", "electronic_dielectric_constant": 2.39, "static_dielectric_constant": 6.12, "mean_born_charges_e": {"Ba": 2.64, "O": -1.63, "P": 3.41, "Si": 3.3}}, "run_times": ["r²SCAN+rVV10 relaxation, perturbation theory with a field and Allen–Feldman sums in our DFT code, 6 runs (99 to 104 atoms): 472 to 581 s each on 16 vCPUs (AMD EPYC)."]}